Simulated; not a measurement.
{"formula": "Pd8Ge2Se", "space_group": "C2/m", "property": "optical response and colour of a metal", "method": {"name": "r²SCAN", "program": "dft", "known_error": "In our tests on 21 metals, its reflectance near 633 nm missed the measured one by 4 percentage points in the median, but by 19 to 28 in copper, TiN and AuAl₂, and in an earlier test by 38 in VN."}, "notes": ["The spectrum is that of independent particles, without local fields or spin–orbit coupling. The free electrons' damping isn't calculated, but taken as 0.1 eV. The transitions between bands are smeared by 0.1 eV, and their lifetimes, which would smooth peaks and dips, are left out.", "A reflectance is a flat surface's at normal incidence, and the colour is that of its mirror reflection in daylight. They and ε are means over polarisations. The film is free-standing and has that mean ε, and the sunlight is AM1.5G. The sphere is far smaller than the wavelength, and a value for a range is a mean over photon energy.", "The lowest plasmon is taken as the first energy at which ε₁ rises through zero with an ε₂ under 2, or under 5 if that zero is sharp. The strongest peak of energy loss can lie far higher. Over 8 eV ε₁ often grazes zero, so the plasmon can be many eV wide, and another zero could have counted. Its energy hasn't been tested against measurement."], "structure": {"cell": {"a": 14.85, "b": 4.032, "c": 5.995, "beta": 108.54}, "sites": [["Pd", "4i", 0.0927, 0, 0.4594], ["Pd", "4i", 0.1702, 0, 0.9604], ["Pd", "4i", 0.2972, 0, 0.6914], ["Pd", "4i", 0.4697, 0, 0.2357], ["Ge", "4i", 0.3167, 0, 0.3059], ["Se", "2a", 0, 0, 0]], "relaxed_in": "r²SCAN", "starting_structure": "a calculated one from the Alexandria database"}, "values": {"unscreened_plasma_energy_of_free_electrons_eV": 4.09, "least_unscreened_plasma_energy_over_polarisations_eV": 3.2, "polarisation_of_plasmon_and_onset": "in the direction in which the crystal conducts best", "lowest_plasmon_eV": 15.79, "interband_onset_eV": null, "reflectance_percent": {"450 nm": 49, "550 nm": 52, "633 nm": 56, "650 nm": 56}, "permittivity_at_633_nm": {"ε1": -2.9, "ε2": 19}, "interband_ε2": {"0.5 eV": 78, "0.75 eV": 40, "1 eV": 26, "1.25 eV": 23, "1.5 eV": 22, "2 eV": 18, "3 eV": 12, "5 eV": 6.2}, "plasmonic_quality_−ε1/ε2_at_633_nm": 0.15, "colour_CIELAB": {"L*": 78, "a*": 2, "b*": 4, "C*": 4}, "sunlight_absorbed_by_an_opaque_piece_percent": 41, "daylight_through_a_10_nm_film_percent": 27, "width_of_hyperbolic_range_eV": 0.0, "absorption_of_a_small_sphere_in_water_um2_per_um3": {"400 to 700 nm": 18, "700 to 1350 nm": 5.9}, "mean_interband_ε2_from_800_to_2500_nm": 34}, "ground_state": {"method": "r²SCAN", "program": "dft", "energy_above_hull_meV_per_atom": 25, "magnetic_order": "none"}, "notes_on_the_results": {"notes": ["The free electrons' plasma energy is 4.09 eV (4.5 along b, 4.5 along c and 3.2 perpendicular to the bc plane). The plasmon is given for light polarised in the direction in which the crystal conducts best. That polarisation's ε₁ first rises through zero at 2.63 eV, but with an ε₂ of 12 that is too damped to count as a plasmon. The lowest zero that is sharp, or has little loss, is the plasmon at 15.79 eV.", "For light polarised in the direction in which the crystal conducts best, the ε₂ of the transitions between bands is already over 1 at 0.3 eV, the lowest energy that is looked at, so no onset is given. A clear window, in which it stays under 1 just above the plasmon, is looked for only where the plasmon lies under 5 eV.", "At 633 nm, depending on the polarisation, the reflectance runs from 54 to 58%, a contrast of 4 points.", "The absorption of a small sphere of it in water has no strong, clear peak between 0.5 and 5 eV, but rises to 70 μm² per μm³ by 5 eV. The sphere's plasmon needs ε₁ near −3.5 and a small ε₂.", "From 1.37 eV to 1.86 eV, ε₁ is negative for one polarisation and positive for another, and that is the widest of several such stretches. But to count as hyperbolic it has to be larger in size than ε₂ in both, and no such range is 0.05 eV wide. Within that stretch it comes nearest at 1.52 eV, where ε is −5.5 + 24i at 9° from c and 1.9 + 24i nearly perpendicular to the bc plane."]}, "run_times": {"this_property": ["r²SCAN single point with independent-particle optics (11 atoms, 405 k-points, 187 bands, k·p interpolation between the k-points): 89 s on 16 vCPUs (AMD EPYC)."]}}